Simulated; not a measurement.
{"formula": "CuMg6CoO8", "space_group": "P4/mmm", "property": "plasma frequency and Fermi velocity", "method": {"name": "r²SCAN+U (U = 2.3 eV on Co)", "program": "The DFT code and BoltzTraP2 26.3.1", "known_error": "In our tests on 28 metals, its plasma frequencies missed the measured ones by 13% in the median and were mostly too high, most of all in the magnets Fe and FeSn, at 1.7 and 2.6 times the measured."}, "notes": ["BoltzTraP2 interpolated the bands from 1024 irreducible k-points. The sums over the Fermi surface are at 300 K, without spin–orbit coupling. The plasma frequency is Drude's, unscreened. All electrons are taken to have one mean free path λ, which isn't calculated. Correlations that make electrons heavier are left out.", "These figures depend on the U, and this method can leave a real Mott insulator metallic.", "These are the figures of the magnetic order that is given, and can change much with that order.", "The remaining notes are on the crystal's structure and ground state.", "r²SCAN binds monovalent Cu in oxides too weakly against divalent Cu and the metal, by about 0.1 eV for each Cu atom in our test against measurement. So it makes Cu₂O unstable against CuO and Cu, though the real one is stable.", "r²SCAN+U can choose the wrong magnetic order, or give one to a crystal that really has none."], "caution": "The crystal's structure or ground state is in some doubt; see the notes after the results.", "structure": {"cell": {"a": 4.221, "c": 8.386}, "sites": [["Cu", "1a", 0, 0, 0], ["Mg", "1c", 0.5, 0.5, 0], ["Mg", "1d", 0.5, 0.5, 0.5], ["Mg", "4i", 0, 0.5, 0.2481], ["Co", "1b", 0, 0, 0.5], ["O", "2e", 0, 0.5, 0.5], ["O", "2f", 0, 0.5, 0], ["O", "2g", 0, 0, 0.2495], ["O", "2h", 0.5, 0.5, 0.2501]], "relaxed_in": "r²SCAN+U (U = 2.3 eV on Co)", "starting_structure": "a calculated one from the Materials Project"}, "values": {"plasma_frequency_eV": 1.77, "rms_fermi_velocity_1e5_m_per_s": 4.35, "resistivity_times_mean_free_path_1e-16_ohm_m2": 70.5, "lowest_plasma_frequency_eV": 0.51, "highest_plasma_frequency_eV": 2.14, "resistivity_times_mean_free_path_along_best_axis_1e-16_ohm_m2": 48.6, "resistivity_times_mean_free_path_along_worst_axis_1e-16_ohm_m2": 714, "spin_polarisation_of_current_percent": 99}, "ground_state": {"method": "r²SCAN+U", "program": "dft", "energy_above_hull_meV_per_atom": 21, "magnetic_order": "ferrimagnetic"}, "notes_on_the_results": {"notes": ["The plasma frequency is 2.14 eV in the ab plane and 0.51 along c, with a root mean square of 1.77.", "The resistivity times λ is 48.6 × 10⁻¹⁶ Ω m² in the ab plane and 714 along c, with a harmonic mean of 70.5.", "The mean plasma frequency is 1.77 eV for the majority spin and 0.10 eV for the minority spin, which add in squares. In these sums the two spins have 0.06 and 0.00 states per eV and atom. With one relaxation time, the current's spin polarisation is 99%, in favour of the majority spin.", "The remaining notes are on the crystal's structure and ground state.", "The ground state's Fermi level lies about 1.2 eV below a gap of about 0.4 eV, with 1 hole between them for every 16 atoms.", "The crystal comes out as a metal with its U, which suits insulators: a U favours moments, and an order of charges or orbitals that would open a gap can be missed."]}, "run_times": {"this_property": ["r²SCAN+U single point with band energies, 6 runs (16 atoms, 1,440 k-points, spin-polarised): from 65 s (bands at 320 k-points) to 95 s (bands at 140 k-points) on 16 vCPUs (AMD EPYC), summing to 7.4 min.", "BoltzTraP2, band interpolation and Boltzmann transport, 3 runs (16 atoms, 4 bands): from 3 s (140 irreducible k-points) to 8 s (1,024 irreducible k-points) on 4 vCPUs (AMD EPYC), summing to 15 s.", "Together these used 2.0 vCPU-hours."]}}